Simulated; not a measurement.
{"formula": "ScCu", "space_group": "Pm-3m", "property": "relaxed structure and ground state", "method": {"name": "r²SCAN", "program": "VASP 6.6.1", "in_general": "The crystal is relaxed with density functional theory in VASP, a plane-wave PAW code, using r²SCAN, a meta-GGA functional, with spin. DFT starts from a learned potential's guess (PET-MAD or PET-OMat) where that lies near the starting structure, and from the starting structure too where the guess goes far. A few collinear magnetic orders are tried wherever a moment survives, and the relaxation keeps the starting symmetry unless such an order lowers it. All this is at 0 K, for perfectly ordered crystals, without zero-point energy, spin–orbit coupling, a Hubbard U or long-range dispersion forces. VASP gives the energies, forces and stresses, and our own optimiser moves the atoms and the cell, with the stress corrected for the finite cutoff."}, "structure": {"cell": {"a": 3.237}, "sites": [["Sc", "1a", 0, 0, 0], ["Cu", "1b", 0.5, 0.5, 0.5]], "relaxed_in": "r²SCAN", "starting_structure": "a measured one from the Crystallography Open Database", "before_relaxation": {"space_group": "Pm-3m", "cell": {"a": 3.256}, "sites": [["Sc", "1a", 0, 0, 0], ["Cu", "1b", 0.5, 0.5, 0.5]]}}, "values": {"volume_Å3_per_atom": 16.96, "density_g_per_cm3": 5.31, "formation_energy_eV_per_atom": -0.269, "cohesive_energy_eV_per_atom": 4.22, "band_gap_eV": 0.0, "magnetic_order": "none"}, "measured": ["Measured at an unlisted temperature: a = 3.256 Å (Transactions of the Metallurgical Society of AIME 224, 1082, 1962; COD 1523972). The relaxed volume is 1.7% smaller."], "notes_on_the_results": {"notes": ["Relaxed ScCu: space group Pm-3m, 2 atoms in the primitive cell, 16.96 Å³ per atom, 5.31 g/cm³", "Neighbours: Sc has 8 Cu at 2.80 Å and 6 Sc at 3.24 Å. Cu has 8 Sc at 2.80 Å and 6 Cu at 3.24 Å.", "Formation energy: −0.269 eV per atom, from hcp Sc (space group P6_3/mmc, ferromagnetic in r²SCAN, unlike the real metal; the moments lower it by about 40 meV per atom) and fcc Cu (space group Fm-3m).", "Cohesive energy: 4.22 eV per atom, from free atoms. The elements' own are Sc 4.02, Cu 3.89.", "Magnetism: no moments. No lower state came from starting with parallel spins. The first, coarse run had moments, which died in the relaxation.", "Band gap (r²SCAN): none, so it is a metal. The density of states at the Fermi level, averaged over about 0.1 eV, is 0.62 per eV per atom."]}, "run_times": {"this_calculation": ["VASP, r²SCAN single point, 3 runs (2 atoms, light settings): from 16 s (1,372 k-points) to 31 s (1,372 k-points, spin-polarised) on 4 vCPUs (Intel Xeon), summing to 65 s.", "The learned potential PET-OMat, finite-difference Hessian to precondition DFT's relaxation, 3 runs (2 atoms): 8 to 9 s each on 4 vCPUs (Intel Xeon), summing to 25 s.", "VASP, r²SCAN relaxation, 3 runs (2 atoms, 2 steps): from 56 s (3,456 k-points) to 61 s (1,372 k-points, spin-polarised) on 4 vCPUs (Intel Xeon), summing to 2.9 min.", "VASP, r²SCAN single point with band energies (2 atoms, 1,372 k-points, bands at 140 k-points): 41 s on 4 vCPUs (AMD EPYC).", "Together these used 20 vCPU-minutes."]}}